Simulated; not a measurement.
{"formula": "Ba3Sb2(PO4)4", "space_group": "C2/c", "property": "spin–orbit splittings at the band edges", "method": {"name": "r²SCAN with spin–orbit coupling", "program": "dft", "known_error": "In our tests on 11 semiconductors with no atom heavier than tellurium, r²SCAN's split-off energies were typically 5% under the measured ones (in Carrier and Wei, arXiv:cond-mat/0403409), while its gaps are usually too narrow, and its spin splittings have had only one test against measurement (Sakano et al., arXiv:1205.3005)."}, "notes": ["The bands, and so the gap, were made self-consistent with spin–orbit coupling, with no atom moved.", "The crystal has an inversion, which with time reversal keeps every level twofold, so no band's spins are split.", "Coordinates of k are in the reciprocal axes of the conventional cell.", "The remaining notes are on the crystal's structure and ground state.", "The gap in r²SCAN is typically 20 to 30% too narrow, by our tests."], "structure": {"cell": {"a": 20.6, "b": 8.521, "c": 8.96, "beta": 108.05}, "sites": [["Ba", "4e", 0, 0.039, 0.25], ["Ba", "8f", 0.2163, 0.0669, 0.7736], ["Sb", "8f", 0.0853, 0.4603, 0.6968], ["P", "8f", 0.1171, 0.2065, 0.0091], ["P", "8f", 0.144, 0.3073, 0.4483], ["O", "8f", 0.0667, 0.3076, 0.3778], ["O", "8f", 0.08, 0.0707, 0.0585], ["O", "8f", 0.0856, 0.3669, 0.0397], ["O", "8f", 0.1028, 0.2034, 0.8282], ["O", "8f", 0.163, 0.3615, 0.6255], ["O", "8f", 0.169, 0.4443, 0.359], ["O", "8f", 0.1807, 0.1559, 0.446], ["O", "8f", 0.1938, 0.2018, 0.0918]], "relaxed_in": "r²SCAN", "starting_structure": "a calculated one from the Open Quantum Materials Database"}, "values": {"r²SCAN_gap_without_the_coupling_eV": 4.58, "r²SCAN_gap_with_the_coupling_eV": 4.52, "valence_top_at": "Γ", "conduction_bottom_at": "near k = (0.49, 0.01, −0.37)", "valence_spin_splitting_meV": 0, "valence_spin_splitting_coefficient_α_eV_Å": 0, "conduction_spin_splitting_meV": 0, "conduction_spin_splitting_coefficient_α_eV_Å": 0}, "ground_state": {"method": "r²SCAN", "program": "dft", "energy_above_hull_meV_per_atom": 0, "magnetic_order": "none"}, "notes_on_the_results": {"notes": ["Without the coupling, neither edge is a threefold level that lies clear of the other bands, so no split-off energy is given."]}, "run_times": {"this_property": ["r²SCAN+SOC single point with band energies (50 atoms, 15 k-points, with a search for the band edges over many further k-points): 2.7 min on 16 vCPUs (Intel Xeon)."]}}